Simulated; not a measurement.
{"formula": "Pd8AgGa2", "space_group": "C2/m", "property": "orbital make-up of the electronic states", "method": {"name": "r²SCAN, with Löwdin's projections of the states", "program": "our DFT code", "known_error": "In our tests on 61 crystals, our DFT code and VASP agreed within 0.05 eV on a centre and 1 point on a share nine times in ten, but another choice of orbitals often changes a share by 10 to 60% of itself, and typically moves a centre by 0.1 eV, or by 0.3 for an early metal's d and 0.7 for a metal's p."}, "notes": ["Our DFT code projects the states on free atoms' orbitals, made orthogonal by Löwdin's method, and our own script averages over energy, so counts and shares are approximate.", "A shell's centre is the mean energy of the middle 80% of its filled states, over all its element's atoms, and its marks are the means around their 10% and 90% points. Its count includes its share of the bonds, so a formally empty shell has one too.", "Energies are from the Fermi level, and states are counted down to −12 eV, or −17 for Ga 4s and Ga 4p. A shell may have gaps between its marks, so its centre is a mean and needn't be a level. Weight in a distant band can pull a mark far out, and the centre too.", "Densities of states are of both spins, and are converged to about 5%, except beside narrow peaks and in dips. Those at the Fermi level are averaged over about 0.1 eV, so beside a steep edge they take in its tail.", "The rest of the states lies in shells that aren't named, such as most elements' outer s, or in no orbital, as between the atoms. Most metals' empty p shells aren't projected on, so their neighbours' counts and shares take in part of that weight."], "values": {"filled_shells": {"Pd 4d": {"electrons_per_atom": 9.4, "centre_eV": -2.6, "lower_mark_eV": -4.7, "upper_mark_eV": -0.8}, "Ag 4d": {"electrons_per_atom": 9.8, "centre_eV": -4.33, "lower_mark_eV": -5.3, "upper_mark_eV": -2.1}, "Ga 4s": {"electrons_per_atom": 1.1, "centre_eV": -7.18, "lower_mark_eV": -8.9, "upper_mark_eV": -2.1}, "Ga 4p": {"electrons_per_atom": 2.0, "centre_eV": -3.99, "lower_mark_eV": -6.3, "upper_mark_eV": -1.2}}, "states_at_the_fermi_level_per_eV_per_atom": 0.47, "mean_states_per_eV_per_atom_in_ranges_from_the_fermi_level": {"−1.5 to 0 eV": 1.31, "−0.3 to 0 eV": 0.5, "0 to 0.3 eV": 0.36, "0 to 1.5 eV": 0.32}, "shares_at_the_fermi_level_percent": {"Pd 4d": 69, "Ga 4p": 12, "Ga 4s": 3, "Ag 4d": 1, "the rest": 16}, "states_at_the_fermi_level_per_eV_per_atom_of_its_element": {"Pd 4d": 0.44, "Ag 4d": 0.067, "Ga 4s": 0.071, "Ga 4p": 0.3}}, "structure": {"cell": {"a": 13.72, "b": 4.033, "c": 6.337, "beta": 109.98}, "sites": [["Pd", "4i", 0.1043, 0, 0.4717], ["Pd", "4i", 0.1798, 0, 0.9268], ["Pd", "4i", 0.3461, 0, 0.778], ["Pd", "4i", 0.4572, 0, 0.2729], ["Ag", "2a", 0, 0, 0], ["Ga", "4i", 0.2818, 0, 0.3394]], "relaxed_in": "r²SCAN", "starting_structure": "a calculated one from the Alexandria database"}, "ground_state": {"method": "r²SCAN", "program": "our DFT code", "energy_above_hull_meV_per_atom": 19, "magnetic_order": "none"}, "notes_on_the_results": {"notes": ["Within 1.5 eV of the Fermi level the density of states, per eV and atom and averaged over about 0.1 eV, is highest (1.96) at −1.40 eV. Within 1.5 eV of the Fermi level it is lowest (0.30) at +0.40 eV."]}, "run_times": {"this_property": ["Our DFT code, r²SCAN single point with density of states (11 atoms, 486 k-points, 3,179-point k-mesh for the density of states): 71 s on 16 vCPUs (AMD EPYC)."]}}